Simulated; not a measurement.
{"formula": "MgCd2Se2S", "space_group": "Cmc2_1", "property": "point defect", "of": {"defect": "Cd on Mg's site"}, "method": {"name": "r²SCAN+rVV10 supercell at one k-point, searched from several starting structures in PBEsol, corrected for its size, and set against HSE06's band edges", "program": "VASP 6.6.1, with our DFT code for the band edges and the permittivity, and pydefect 0.10.1 for the correction"}, "notes": ["Charges from +2 to −2 were calculated, in a supercell of 48 atoms whose images lie 10.0 Å apart. There, at one mean-value k-point, away from Γ, VASP relaxed 13 defect structures with PBEsol, and then, with r²SCAN+rVV10, the best at each charge that the defect held. A relaxation stops, often at its first step in the second functional, once it is predicted to gain under 4 meV more in the first or 8 meV in the second, and that gain is counted. One that runs out of steps may have up to 50 meV left. The size correction (after Kumagai and Oba) uses a static permittivity of 8.1 to 8.7 by axis.", "An electron that might trap itself beside it wasn't sought. Only the nearest neighbours are listed, so longer bonds may be left out.", "The remaining notes are on the crystal's structure and ground state.", "The gap in r²SCAN+rVV10 is typically 20 to 30% too narrow, by our tests."], "caution": "Some of these results are doubtful; see the notes after them.", "values": {"stable_charges": null, "transition_levels": null, "formation_energy_with_fermi_level_at_valence_band_top_eV": null, "formation_energy_with_fermi_level_in_mid_gap_eV": null}, "structure": {"cell": {"a": 12.679, "b": 7.286, "c": 6.844}, "sites": [["Mg", "4a", 0, 0.153, 0], ["Cd", "8b", 0.1608, 0.3266, 0.4818], ["Se", "8b", 0.1607, 0.327, 0.869], ["S", "4a", 0, 0.1538, 0.3571]], "relaxed_in": "r²SCAN+rVV10", "starting_structure": "a calculated one from the Alexandria database"}, "ground_state": {"method": "r²SCAN+rVV10", "program": "our DFT code", "energy_above_hull_meV_per_atom": 42, "magnetic_order": "none"}, "notes_on_the_results": {"notes": ["The band edges are HSE06's, by our DFT code, 2.5 eV apart. Aligned by the mean electrostatic potential, HSE06's valence-band top lies 0.32 eV below r²SCAN+rVV10's, and its conduction-band bottom 0.19 eV above r²SCAN+rVV10's, whose gap is 1.95 eV with the supercell's settings. Unless it is said below, a deep level stays put while those edges move, so its depth changes by that edge's shift.", "The defect's levels aren't settled, since at a charge of +2 the whole cell rearranged. Started from the same rearrangement, the perfect supercell gains nothing that matters in PBEsol, so the rearrangement is the defect's own, and reaches too far for this cell.", "The study goes on without counting those runs of the defect, so none of the numbers below is settled. That leaves no calculated state at a charge of +2, though one there may be stable. It may lie far lower, so any formation energy below may be far too high, and any charge beyond those that were calculated is a guess. The states that are counted give no level in the gap.", "At a charge of 0, it has 2 S at 2.53 Å and 2 Se at 2.64 Å, where Mg had 2 S at 2.44 Å and 2 Se at 2.56 Å.", "Formation energy, not settled: −0.18 eV with the Fermi level in mid-gap (−0.18 eV at the valence-band top and −0.18 eV at the conduction-band bottom), under the conditions of growth that favour the defect most, with chemical potentials, counted from the elements at 0 K, of 0.00 eV for Cd and −1.83 eV for Mg, in equilibrium with solid MgS from the Materials Project and solid CdS from the Materials Project. Under the conditions that favour it least, it costs 0.33 eV more. Where the energy is below zero, the defect would form until it had moved the Fermi level. These energies put the crystal 42 meV per atom above its competing phases of other formulas, so it is taken as level with them, which narrows the chemical potentials' range or fixes them.", "At a charge of +2 at least one starting structure didn't settle, or rearranged the whole cell, and is left out.", "These further numbers aren't settled. A state at a charge of +2 isn't counted, since the whole cell rearranged. If it is counted, then by r²SCAN+rVV10's own states, at +2 and 0, the uncounted state at a charge of +2 misses being stable by 1.57 eV."], "on_the_method": {"known_error": "This sort of defect wasn't checked systematically, but donors' levels deeper than 0.1 eV were 0.4 eV from measured ones on average, and anion vacancies' 0.6 eV; formation energies were 0.5 eV off for Schottky and Frenkel pairs, nearly all in halides, and a like calculation of neutral oxygen vacancies was 0.8 eV off."}}, "run_times": {"this_property": ["Our DFT code, r²SCAN single point, 2 runs (12 atoms): 14 s (36 k-points) and 30 s (120 k-points) on 4 vCPUs (AMD EPYC).", "Our DFT code, r²SCAN single point with band energies, 2 runs (12 atoms, 36 k-points): 13 s (bands at 4 k-points) and 38 s (bands at 55 k-points) on 4 vCPUs (AMD EPYC).", "Our DFT code, HSE06 single point with band energies (12 atoms, 36 k-points, bands at 1 k-point): 86 s on 16 vCPUs (AMD EPYC).", "Our DFT code, r²SCAN single point with band energies (12 atoms, 64 k-points, bands at 4 k-points): 12 s on 4 vCPUs (AMD EPYC 9R45).", "Our DFT code, r²SCAN DFPT Γ-point phonons, permittivity and Born charges with their ground state (12 atoms, 60 k-points, 5×5×5 k-mesh for the density and further k-points of its own for the field's response): 7.2 min on 4 vCPUs (Intel Xeon 6975P-C).", "pydefect, finite-size charge corrections, 12 runs: 2 to 3 s each on 4 vCPUs (AMD EPYC), summing to 35 s.", "Its runs, timed or not, include those on the perfect crystal, and any on an element, but not those behind its hull of competing phases."]}}